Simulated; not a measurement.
{"formula": "CoRh2", "space_group": "P-3m1", "property": "relaxed structure and formation energy", "method": {"name": "r²SCAN", "program": "dft", "known_error": "On magnetic metals in our tests, it missed measured formation enthalpies by 0.08 eV per atom and volumes by 2% on average. Its competing phases and elements may have used any of our builds. Put on one zero, their energies agreed within 0.13 meV per atom in nine of ten, but about one magnetic run in fifty ended in another state."}, "notes": ["A learned potential took the relaxation's first steps, and DFT finished it. No distortion of lower symmetry was looked for, except any that an order of spins or orbitals brings, so the crystal may be unstable against one.", "The hull is built from a list of measured and predicted phases of these elements, in the same method. Most of those were relaxed by a learned potential and then loosely by DFT, which in a few left the potential's cell as it was.", "In our tests the cohesive energies of 22 transition metals missed by 0.4 eV per atom on average, and a compound carries its elements' errors in proportion.", "The states at the Fermi level are averaged over about 0.1 eV.", "A label such as Rh1 counts that element's sites, in the structure's order.", "The formation energy is relative to ferromagnetic fcc Co (lower in r²SCAN than its usual form) and fcc Rh.", "Our list of phases has no other structure of this formula, so none was compared.", "r²SCAN puts the magnetic metals Cr, Fe and Co too low in energy beside many of their compounds, so one that has been made can seem unstable, most of all where that element is among its competing phases. In our tests, the formation energies of CoSb, Co₂P, Zr₂Co, HfCo₂, FeGe, FeSi and Cr₃Si lay about 0.1 to 0.2 eV per atom above measured ones, but those of Pt's alloys with Cr or Fe (CrPt₃, FePt, FePt₃ and Fe₃Pt) lay about as far below.", "r²SCAN can give a metal moments that are too large, or that the real one lacks, and can choose the wrong order."], "caution": "Some of these results are doubtful; see the notes after them.", "values": {"formation_energy_eV_per_atom": 0.049, "energy_above_hull_meV_per_atom": 67, "cohesive_energy_eV_per_atom": 5.15, "band_gap_eV": 0.0, "states_at_fermi_level_per_eV_per_atom": 1.06, "unenhanced_sommerfeld_coefficient_mJ_per_K2_per_mol_of_atoms": 2.51, "density_g_per_cm3": 11.3, "volume_Å3_per_atom": 12.97, "magnetic_order": "antiferromagnetic", "kind_of_order_is_decided_in_this_method": false, "net_moment_μB_per_formula_unit": 0.0, "dimensions_of_bonding": 3, "is_polar": false, "nearest_neighbours_Å": {"Co–Co": 2.47, "Co–Rh": 2.58, "Rh–Rh": 2.65}, "neighbours": {"Co": "9 Co (3 at 2.47 and 6 at 2.65 Å) and 3 Rh at 2.58 Å [cuboctahedron]", "Rh1": "3 Co at 2.58 Å and 9 Rh (6 at 2.65 and 3 at 2.71 Å) [cuboctahedron]", "Rh2": "12 Rh (6 at 2.65, 3 at 2.68 and 3 at 2.71 Å) [cuboctahedron]"}, "lowest_mixture_of_other_formulas": [{"formula": "Co7Rh6", "space_group": "R-3m", "share_of_atoms": 0.619, "formation_energy_eV_per_atom": -0.029, "structure_is_from": "our own calculations"}, {"formula": "Rh", "share_of_atoms": 0.381}], "energy_above_that_mixture_meV_per_atom": 67}, "structure": {"cell": {"a": 2.652, "c": 12.775}, "sites": [["Co", "2d", "1/3", "2/3", 0.0759], ["Rh", "2c", 0, 0, 0.2388], ["Rh", "2d", "1/3", "2/3", 0.586]], "relaxed_in": "r²SCAN", "before_relaxation": {"source": "a calculated one from the Alexandria database", "space_group": "P-3m1", "cell": {"a": 2.674, "c": 12.869}, "sites": [["Co", "2d", "1/3", "2/3", 0.0744], ["Rh", "2c", 0, 0, 0.2377], ["Rh", "2d", "1/3", "2/3", 0.5866]]}}, "notes_on_the_results": {"notes": ["The magnetic order is undecided, since the lowest states are too close to rank with confidence."]}, "run_times": {"relaxation_and_ground_state": ["The learned potential PET-OMat, first guess at the structure, which DFT may not use (6 atoms): 7 s on 4 vCPUs (AMD EPYC).", "r²SCAN single point, 11 runs: from 7 s (6 atoms, 441 k-points, light settings) to 79 s (6 atoms, 1,444 k-points, spin-polarised) on 4 vCPUs (Intel Xeon), summing to 4.0 min.", "r²SCAN single point, 9 runs (spin-polarised): from 15 s (12 atoms, 384 k-points, light settings) to 2.6 min (24 atoms, 192 k-points, light settings) on 16 vCPUs, summing to 5.8 min.", "r²SCAN relaxation, 4 runs (spin-polarised): from 16 s (12 atoms, 722 k-points, 4 steps) to 54 s (12 atoms, 240 k-points, 12 steps) on 16 vCPUs (Intel Xeon), summing to 2.3 min.", "r²SCAN single point with band energies (12 atoms, 722 k-points, bands at 170 k-points, spin-polarised): 16 s on 16 vCPUs (AMD EPYC).", "Together these used 2.5 vCPU-hours."]}}